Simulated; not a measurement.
{"formula": "ErPdBi", "space_group": "F-43m", "property": "formation and cohesive energy", "units": {"formation energy": "eV per atom"}, "notes": ["These energies are for 0 K, without zero-point motion, and without spin–orbit coupling unless their method names it.", "The starting structure is a calculated one from the Materials Project, with 3 atoms in the primitive cell.", "Our PAW files hold the 4f electrons of Er in the core, as those of a trivalent ion, so its 4f moments and levels are left out unless a method treats that shell by name.", "A method without structure_from relaxed the crystal itself. Its time sums all of its runs on this crystal, with any search of magnetic orders. A method with structure_from starts from that ground state, whose runs its time leaves out, and so does one with relaxed_again_from, which then relaxes the crystal by its own method. Runs on elements and free atoms, which many crystals share, are mostly left out too. Machines differ, so like runs' times can differ severalfold. K-points are counted before symmetry."], "calculated": {"the local density approximation": [{"method": "LDA", "program": "our DFT code", "notes": ["Its PAW files were made for PBE, and in tests two programs' LDA formation energies typically differed by 0.01 eV per atom, and by 0.02 in oxides."], "values": {"formation energy": -0.996}, "vCPU_hours": 0.11, "longest_run": "Our DFT code, LDA relaxation (3 atoms, 15×15×15 k-mesh, 4 steps): 31 s on 4 vCPUs (Intel Xeon)"}], "GGAs": [{"method": "AM05", "program": "VASP 6.6.1", "values": {"formation energy": -0.937}}, {"method": "BLYP", "program": "our DFT code", "values": {"formation energy": -0.925}, "vCPU_hours": 0.11, "longest_run": "Our DFT code, BLYP relaxation (3 atoms, 14×14×14 k-mesh, 4 steps): 31 s on 4 vCPUs (Intel Xeon)", "notes_on_the_results": {"notes": ["Its formation energy is from hcp Er (space group P6_3/mmc), fcc Pd (space group Fm-3m, ferromagnetic in BLYP, unlike the real metal) and rhombohedral Bi (space group R-3m)."]}}, {"method": "PBE", "program": "our DFT code", "values": {"formation energy": -0.925}, "vCPU_hours": 0.11, "longest_run": "Our DFT code, PBE relaxation (3 atoms, 14×14×14 k-mesh, 4 steps): 29 s on 4 vCPUs (Intel Xeon)"}, {"method": "PBEsol", "program": "our DFT code", "values": {"formation energy": -0.965}, "vCPU_hours": 0.096, "longest_run": "Our DFT code, PBEsol relaxation (3 atoms, 14×14×14 k-mesh, 2 steps): 15 s on 4 vCPUs (Intel Xeon)"}, {"method": "revPBE", "program": "our DFT code", "values": {"formation energy": -0.907}, "vCPU_hours": 0.11, "longest_run": "Our DFT code, revPBE relaxation (3 atoms, 14×14×14 k-mesh, 4 steps): 31 s on 4 vCPUs (Intel Xeon)", "notes_on_the_results": {"notes": ["Its formation energy is from hcp Er (space group P6_3/mmc), fcc Pd (space group Fm-3m, ferromagnetic in revPBE, unlike the real metal) and rhombohedral Bi (space group R-3m)."]}}, {"method": "RPBE", "program": "our DFT code", "values": {"formation energy": -0.899}, "vCPU_hours": 0.11, "longest_run": "Our DFT code, RPBE relaxation (3 atoms, 14×14×14 k-mesh, 4 steps): 29 s on 4 vCPUs (Intel Xeon)", "notes_on_the_results": {"notes": ["Its formation energy is from hcp Er (space group P6_3/mmc), fcc Pd (space group Fm-3m, ferromagnetic in RPBE, unlike the real metal) and rhombohedral Bi (space group R-3m)."]}}], "GGAs with dispersion forces": [{"method": "BEEF-vdW", "program": "VASP 6.6.1", "values": {"formation energy": -0.854}, "notes_on_the_results": {"notes": ["Its formation energy is from hcp Er (space group P6_3/mmc), fcc Pd (space group Fm-3m, ferromagnetic in BEEF-vdW, unlike the real metal) and rhombohedral Bi (space group R-3m)."]}}, {"method": "optB86b-vdW", "program": "VASP 6.6.1", "values": {"formation energy": -0.933}, "notes_on_the_results": {"notes": ["Its formation energy is from hcp Er (space group P6_3/mmc), fcc Pd (space group Fm-3m, ferromagnetic in optB86b-vdW, unlike the real metal) and rhombohedral Bi (space group R-3m)."]}}, {"method": "optB88-vdW", "program": "VASP 6.6.1", "values": {"formation energy": -0.938}, "notes_on_the_results": {"notes": ["Its formation energy is from hcp Er (space group P6_3/mmc), fcc Pd (space group Fm-3m, ferromagnetic in optB88-vdW, unlike the real metal) and rhombohedral Bi (space group R-3m)."]}}, {"method": "PBE+D3", "program": "our DFT code", "values": {"formation energy": -0.926}, "vCPU_hours": 0.1, "longest_run": "Our DFT code, PBE+D3 relaxation (3 atoms, 14×14×14 k-mesh, 4 steps): 27 s on 4 vCPUs (Intel Xeon)"}, {"method": "rev-vdW-DF2", "program": "VASP 6.6.1", "values": {"formation energy": -0.932}, "notes_on_the_results": {"notes": ["Its formation energy is from hcp Er (space group P6_3/mmc), fcc Pd (space group Fm-3m, ferromagnetic in rev-vdW-DF2, unlike the real metal) and rhombohedral Bi (space group R-3m)."]}}, {"method": "revPBE+D3", "program": "our DFT code", "values": {"formation energy": -0.898}, "vCPU_hours": 0.1, "longest_run": "Our DFT code, revPBE+D3 relaxation (3 atoms, 14×14×14 k-mesh, 4 steps): 29 s on 4 vCPUs (Intel Xeon)"}, {"method": "rVV10", "program": "VASP 6.6.1", "values": {"formation energy": -0.865}, "notes_on_the_results": {"notes": ["Its formation energy is from hcp Er (space group P6_3/mmc), fcc Pd (space group Fm-3m, ferromagnetic in rVV10, unlike the real metal) and rhombohedral Bi (space group R-3m)."]}}, {"method": "vdW-DF-cx", "program": "VASP 6.6.1", "values": {"formation energy": -0.941}}, {"method": "vdW-DF2", "program": "VASP 6.6.1", "values": {"formation energy": -0.839}, "notes_on_the_results": {"notes": ["Its formation energy is from hcp Er (space group P6_3/mmc), fcc Pd (space group Fm-3m, ferromagnetic in vdW-DF2, unlike the real metal) and rhombohedral Bi (space group R-3m)."]}}, {"method": "vdW-DF3-opt2", "program": "VASP 6.6.1", "values": {"formation energy": -0.935}, "notes_on_the_results": {"notes": ["Its formation energy is from hcp Er (space group P6_3/mmc), fcc Pd (space group Fm-3m, ferromagnetic in vdW-DF3-opt2, unlike the real metal) and rhombohedral Bi (space group R-3m)."]}}], "meta-GGAs": [{"method": "LAK", "program": "VASP 6.6.1", "values": {"formation energy": -0.846}, "notes_on_the_results": {"notes": ["Its formation energy is from hcp Er (space group P6_3/mmc, with weak ferromagnetic 5d moments in LAK), fcc Pd (space group Fm-3m, ferromagnetic in LAK, unlike the real metal) and rhombohedral Bi (space group R-3m)."]}}, {"method": "MS2", "program": "VASP 6.6.1", "values": {"formation energy": -0.967}, "notes_on_the_results": {"notes": ["Its formation energy is from hcp Er (space group P6_3/mmc), fcc Pd (space group Fm-3m, ferromagnetic in MS2, unlike the real metal) and rhombohedral Bi (space group R-3m)."]}}, {"method": "OFR2", "program": "VASP 6.6.1", "notes": ["In our tests this functional took one or more elements, which it isn't run on, to energies that seem too low by over 0.1 eV per atom. A compound could do the same."], "values": {"formation energy": -0.997}, "notes_on_the_results": {"notes": ["Its formation energy is from hcp Er (space group P6_3/mmc), fcc Pd (space group Fm-3m, ferromagnetic in OFR2, unlike the real metal) and rhombohedral Bi (space group R-3m)."]}}, {"method": "revTPSS", "program": "VASP 6.6.1", "notes": ["In our tests this functional took one or more elements, which it isn't run on, to energies that seem too low by over 0.1 eV per atom. A compound could do the same."], "values": {"formation energy": -0.911}, "notes_on_the_results": {"notes": ["Its formation energy is from hcp Er (space group P6_3/mmc), fcc Pd (space group Fm-3m, ferromagnetic in revTPSS, unlike the real metal) and rhombohedral Bi (space group R-3m)."]}}, {"method": "r²SCAN+D3", "program": "our DFT code", "values": {"formation energy": -1.048}, "vCPU_hours": 0.11, "longest_run": "Our DFT code, r²SCAN+D3 relaxation (3 atoms, 14×14×14 k-mesh, 5 steps): 20 s on 4 vCPUs (Intel Xeon)", "notes_on_the_results": {"notes": ["Its formation energy is from hcp Er (space group P6_3/mmc, with weak ferromagnetic 5d moments in r²SCAN+D3), fcc Pd (space group Fm-3m, ferromagnetic in r²SCAN+D3, unlike the real metal; the moments lower it by about 10 meV per atom) and rhombohedral Bi (space group R-3m)."]}}, {"method": "SCAN", "program": "VASP 6.6.1", "values": {"formation energy": -1.093}, "notes_on_the_results": {"notes": ["Its formation energy is from hcp Er (space group P6_3/mmc, with weak ferromagnetic 5d moments in SCAN), fcc Pd (space group Fm-3m, ferromagnetic in SCAN, unlike the real metal) and rhombohedral Bi (space group R-3m)."]}}], "hybrid functionals": [{"method": "HSE06+D3", "program": "our DFT code", "values": {"formation energy": -1.181}, "vCPU_hours": 1.2, "longest_run": "Our DFT code, HSE06+D3 relaxation (3 atoms, 7×7×7 k-mesh, 5 steps): 77 s on 16 vCPUs (AMD EPYC)", "notes_on_the_results": {"notes": ["Its formation energy is from hcp Er (space group P6_3/mmc, with weak ferromagnetic 5d moments in HSE06+D3), fcc Pd (space group Fm-3m, ferromagnetic in the lowest state that our search found in HSE06+D3, unlike the real metal; the moments lower it by about 50 meV per atom) and rhombohedral Bi (space group R-3m)."]}}, {"method": "r²SCAN0", "program": "our DFT code", "values": {"formation energy": -1.243}, "vCPU_hours": 1.3, "longest_run": "Our DFT code, r²SCAN0 relaxation (3 atoms, 7×7×7 k-mesh, 4 steps): 66 s on 16 vCPUs (AMD EPYC)", "notes_on_the_results": {"notes": ["Its formation energy is from hcp Er (space group P6_3/mmc, with weak ferromagnetic 5d moments in r²SCAN0), fcc Pd (space group Fm-3m, ferromagnetic in the lowest state that our search found in r²SCAN0, unlike the real metal) and rhombohedral Bi (space group R-3m)."]}}]}}